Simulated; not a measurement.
{"formula": "LiScF4", "space_group": "I4_1/a", "property": "band gap under pressure", "method": {"name": "r²SCAN, from cells of slightly less and more volume with the shape and atoms relaxed, at 0 K", "program": "dft", "known_error": "In our tests of r²SCAN on nine mostly stiff crystals without moments, the gap's dE/d ln V was on average 1.0 eV from the measured one and its dE/dP 7 meV per GPa, though a soft crystal's error per GPa can be many times that."}, "notes": ["The remaining notes are on the crystal's structure and ground state.", "The measured crystal that matches it was made under high pressure, and may be only metastable at normal pressure.", "The gap of a halide in r²SCAN is typically 25 to 35% too narrow, by our tests."], "values": {"gap_slope_with_pressure_meV_per_GPa": 35.9, "gap_slope_with_log_volume_eV": -3.61, "least_direct_gap_slope_with_log_volume_eV": -3.24, "hydrostatic_bulk_modulus_GPa": 100}, "structure": {"origin_choice": 2, "cell": {"a": 4.971, "c": 10.05}, "sites": [["Li", "4a", 0, 0.25, 0.125], ["Sc", "4b", 0, 0.25, 0.625], ["F", "16f", 0.1761, 0.0379, 0.7949]], "relaxed_in": "r²SCAN", "starting_structure": "a measured one from the Crystallography Open Database"}, "ground_state": {"method": "r²SCAN", "program": "dft", "energy_above_hull_meV_per_atom": 0, "band_gap_eV": 7.0, "magnetic_order": "none"}, "notes_on_the_results": {"notes": ["With 2% less and more volume (steps of 0.02 in ln V), and the shape and atoms relaxed, the pressure changes by +2.10 and −1.92 GPa, which is a bulk modulus of 100 GPa. Each 1% of volume changes a by 0.36% and c by 0.28%.", "The r²SCAN gap changes by +72 meV when squeezed and by −72 meV when stretched, so dE/d ln V is −3.61 eV and dE/dP is 35.9 meV per GPa.", "The least direct gap changes by +65 meV when squeezed and by −64 meV when stretched, so its dE/d ln V is −3.24 eV and its dE/dP is 32.3 meV per GPa."]}, "run_times": {"this_property": ["r²SCAN relaxation in a fixed cell, 5 runs (12 atoms, 432 k-points): from 6 s (1 step) to 11 s (3 steps) on 16 vCPUs (AMD EPYC), summing to 40 s.", "r²SCAN single point with band energies, 3 runs (12 atoms, 75 k-points): from 7 s (bands at 36 k-points) to 7 s (bands at 26 k-points) on 4 vCPUs (AMD EPYC), summing to 21 s.", "Together these used 12 vCPU-minutes."]}}